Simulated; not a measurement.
{"formula": "Ni2Ir2Cu", "space_group": "P-1", "property": "relaxed structure and formation energy", "method": {"name": "r²SCAN", "program": "our DFT code", "known_error": "On magnetic metals in our tests, it missed measured formation enthalpies by 0.08 eV per atom and volumes by 2% on average. Its competing phases and elements may have used any of our builds. Put on one zero, their energies agreed within 0.13 meV per atom in nine of ten, but about one magnetic run in fifty ended in another state."}, "notes": ["A learned potential took the relaxation's first steps, and DFT finished it. No distortion of lower symmetry was looked for, except any that an order of spins or orbitals brings, so the crystal may be unstable against one.", "The values with spin–orbit coupling rest on a further run, with no atom moved and the spins started along c. All the others leave it out. In our tests on six compounds, our DFT code and VASP differed by 0.01 eV per atom on average in the coupling's effect on the formation energy.", "The hull is built from a list of measured and predicted phases of these elements, in the same method. Most of those were relaxed by a learned potential and then loosely by DFT, which in a few left the potential's cell as it was.", "In our tests the cohesive energies of 22 transition metals missed by 0.4 eV per atom on average, and a compound carries its elements' errors in proportion.", "The states at the Fermi level are averaged over about 0.1 eV.", "A label such as Ni1 counts that element's sites, in the structure's order.", "The formation energy is relative to ferromagnetic fcc Ni, fcc Ir and fcc Cu.", "Our list of phases has no other structure of this formula, so none was compared."], "caution": "Some of these results are doubtful; see the notes after them.", "structure": {"cell": {"a": 4.484, "b": 4.526, "c": 6.761, "alpha": 109.16, "beta": 102.36, "gamma": 99}, "sites": [["Ni", "2i", 0.2444, 0.2025, 0.1548], ["Ni", "2i", 0.2528, 0.8081, 0.3554], ["Ir", "2i", 0.2481, 0.604, 0.95], ["Ir", "2i", 0.2497, 0.0008, 0.7481], ["Cu", "2i", 0.2546, 0.403, 0.5446]], "relaxed_in": "r²SCAN", "before_relaxation": {"source": "a calculated one from the Alexandria database", "space_group": "P-1", "cell": {"a": 4.527, "b": 4.57, "c": 6.833, "alpha": 109.18, "beta": 102.24, "gamma": 98.96}, "sites": [["Ni", "2i", 0.2438, 0.2026, 0.154], ["Ni", "2i", 0.2518, 0.8085, 0.355], ["Ir", "2i", 0.248, 0.6045, 0.9501], ["Ir", "2i", 0.2518, 0.0014, 0.7489], ["Cu", "2i", 0.2537, 0.4022, 0.545]]}}, "values": {"formation_energy_eV_per_atom": 0.041, "energy_above_hull_meV_per_atom": 58, "cohesive_energy_eV_per_atom": 5.45, "band_gap_eV": 0.0, "states_at_fermi_level_per_eV_per_atom": 1.0, "unenhanced_sommerfeld_coefficient_mJ_per_K2_per_mol_of_atoms": 2.35, "density_g_per_cm3": 15.3, "volume_Å3_per_atom": 12.27, "magnetic_order": "antiferromagnetic", "kind_of_order_is_decided_in_this_method": false, "net_moment_μB_per_formula_unit": 0.0, "formation_energy_with_spin_orbit_eV_per_atom": 0.028, "band_gap_with_spin_orbit_eV": 0.0, "states_at_fermi_level_with_spin_orbit_per_eV_per_atom": 0.98, "dimensions_of_bonding": 3, "is_polar": false, "nearest_neighbours_Å": {"Ni–Cu": 2.48, "Ni–Ir": 2.51}, "neighbours": {"Ni1": "2 Cu at 2.48 and 2.60 Å, 7 Ir at 2.55 to 2.63 Å and 3 Ni (1 at 2.57, 1 at 2.61 and 1 at 2.62 Å) [cuboctahedron]", "Ni2": "5 Ir (1 at 2.51, 3 at 2.58 and 1 at 2.64 Å), 3 Ni (1 at 2.54, 1 at 2.57 and 1 at 2.62 Å) and 4 Cu at 2.56 to 2.64 Å [cuboctahedron]", "Ir1": "6 Ni at 2.55 to 2.64 Å, 5 Ir (2 at 2.59, 1 at 2.61 and 2 at 2.62 Å) and 1 Cu at 2.60 Å [cuboctahedron]", "Ir2": "6 Ni at 2.51 to 2.61 Å, 3 Ir (1 at 2.59, 1 at 2.61 and 1 at 2.62 Å) and 3 Cu (1 at 2.60, 1 at 2.61 and 1 at 2.62 Å) [cuboctahedron]", "Cu": "6 Ni at 2.48 to 2.64 Å, 2 Cu at 2.51 and 2.59 Å and 4 Ir (2 at 2.60, 1 at 2.61 and 1 at 2.62 Å) [cuboctahedron]"}, "lowest_mixture_of_other_formulas": [{"formula": "NiIr", "space_group": "I4_1/amd", "share_of_atoms": 0.8, "formation_energy_eV_per_atom": -0.021, "structure_is_from": "Alexandria"}, {"formula": "Cu", "share_of_atoms": 0.2}], "energy_above_that_mixture_meV_per_atom": 58}, "notes_on_the_results": {"notes": ["The magnetic order is undecided, since the lowest states are too close to rank with confidence. DFT often gives a metal weak moments that the real one lacks, so this one's may not be real.", "Spin–orbit coupling takes its largest spin moment from 0.39 to 0.23 μB."]}, "run_times": {"relaxation_and_ground_state": ["The learned potential PET-OMat, first guess at the structure, which DFT may not use (10 atoms): 8 s on 4 vCPUs (Intel Xeon).", "Our DFT code, r²SCAN single point (10 atoms, 80 k-points, spin-polarised): 50 s on 4 vCPUs (Intel Xeon).", "Our DFT code, r²SCAN single point, 44 runs: from 11 s to 2.1 min (both of those: 10 atoms, 300 k-points, spin-polarised, light settings) on 16 vCPUs, summing to 26 min.", "Our DFT code, r²SCAN relaxation, 4 runs (5 steps): from 20 s (10 atoms, 350 k-points) to 80 s (20 atoms, 480 k-points, spin-polarised) on 16 vCPUs, summing to 3.4 min.", "Our DFT code, r²SCAN single point, 7 runs (spin-polarised, light settings): from 83 s (20 atoms, 150 k-points) to 4.7 min (10 atoms, 300 k-points) on 16 vCPUs, summing to 17 min.", "Our DFT code, r²SCAN single point with band energies, 2 runs (20 atoms, 480 k-points, bands at 257 k-points, spin-polarised): 1.8 to 6.7 min each on 16 vCPUs.", "Our DFT code, r²SCAN single point with density of states (20 atoms, 96 k-points, 768-point k-mesh for the density of states, spin-polarised): 71 s on 16 vCPUs (AMD EPYC).", "Our DFT code, r²SCAN+SOC single point with density of states (20 atoms, 96 k-points, 768-point k-mesh for the density of states): 5.6 min on 16 vCPUs (AMD EPYC).", "Together these used 16 vCPU-hours."]}}